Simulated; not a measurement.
{"formula": "ZnGeAsP", "space_group": "Cc", "property": "point defect", "of": {"defect": "C on As's site"}, "method": {"name": "HSE06 supercell at one k-point, with the atoms held where r²SCAN left them after a search in PBEsol, and corrected for its size", "program": "VASP 6.6.1, with our DFT code for the band gap and the permittivities, and pydefect 0.10.1 for the correction"}, "notes": ["Charges from +1 to −1 were calculated, in a supercell of 48 atoms whose images lie 10.3 Å apart. There, at one mean-value k-point, away from Γ, VASP relaxed ten defect structures with PBEsol, and then, with r²SCAN, the best at each charge that the defect held. A relaxation stops, often at its first step in the second functional, once it is predicted to gain under 4 meV more in the first or 8 meV in the second, and that gain is counted. One that runs out of steps may have up to 50 meV left. The size correction (after Kumagai and Oba) uses a static permittivity of 13.3 to 13.7 by axis.", "Only the nearest neighbours are listed, so longer bonds may be left out.", "A shallow level's depth isn't the hybrid's own, since the model takes its mass and permittivity from the study in r²SCAN.", "The remaining notes are on the crystal's structure and ground state.", "The gap in r²SCAN is typically 20 to 30% too narrow, by our tests."], "caution": "Some of these results are doubtful; see the notes after them.", "structure": {"cell": {"a": 7.87, "b": 7.863, "c": 6.72, "beta": 125.5}, "sites": [["Zn", "4a", 0, 0.1345, 0], ["Ge", "4a", 0.0136, 0.3798, 0.5001], ["As", "4a", 0.1341, 0.1245, 0.7501], ["P", "4a", 0.1317, 0.3781, 0.2505]], "relaxed_in": "r²SCAN", "starting_structure": "a calculated one from the Open Quantum Materials Database"}, "values": {"host_band_gap_eV": 1.61, "stable_charges": [0, -1], "transition_levels": [{"charges": "0/-1", "above_valence_band_eV": 0.03, "below_conduction_band_eV": 1.58, "kind": "shallow acceptor"}]}, "ground_state": {"method": "r²SCAN", "program": "our DFT code", "energy_above_hull_meV_per_atom": 3, "magnetic_order": "none"}, "notes_on_the_results": {"notes": ["VASP then ran HSE06 on two of the defect's structures and on the perfect cell, with the atoms held. Those are the states that were stable in r²SCAN or might become so, and the hybrid hasn't tested any other charge. The valence-band top is the perfect cell's highest level, moved by r²SCAN's step from its k-point to the true top, and the gap of 1.6 eV is HSE06's by our DFT code.", "As the Fermi level rises through the gap, the defect's charge goes from 0 to −1. (0/−1) is shallow: no deeper state of its hole was found, and a hydrogen-like model with a calculated band mass of 0.34 free-electron masses binds it by roughly 0.025 eV. No positive state was found to be stable in the gap.", "Counting from the valence-band top, the study from r²SCAN's energies, in the same gap, has (0/−1) shallow, about 0.025 eV from the valence-band top by a hydrogen-like model.", "At a charge of −1, it has 2 Ge at 2.00 Å and 2 Zn at 2.08 Å, where As had 2 Ge at 2.43 Å and 2 Zn at 2.45 Å.", "In HSE06 some of the charge is in a band at a charge of 0, so that state is left out.", "These further numbers aren't settled. A state at a charge of 0 isn't counted, since some of the charge is in a band. If it is counted, then by HSE06's own states, at 0 and −1, (0/−1) lies 0.05 eV above the valence-band top. The energy of so spread a hole depends on the cell. At its one k-point, the perfect crystal's highest filled level lies 0.24 eV below the valence-band top, and the hole gains up to 0.13 eV by exchange with itself."], "on_the_method": {"known_error": "Only two deep acceptors' levels were checked, which were 0.06 and 0.13 eV deeper than measured."}}, "run_times": {"this_property": ["Our DFT code, r²SCAN single point (8 atoms, 60 k-points): 8 s on 4 vCPUs (AMD EPYC).", "Our DFT code, HSE06 single point with band energies (8 atoms, 100 k-points, bands at 3 k-points): 98 s on 16 vCPUs (AMD EPYC).", "Our DFT code, r²SCAN single point with band energies (8 atoms, 128 k-points, bands at 4 k-points): 13 s on 4 vCPUs (AMD EPYC).", "Our DFT code, r²SCAN DFPT Γ-point phonons, permittivity and Born charges with their ground state (8 atoms, 128 k-points, 432-point k-mesh for the density and further k-points of its own for the field's response): 1.7 min on 16 vCPUs (AMD EPYC).", "pydefect, finite-size charge corrections, 10 runs: 2 to 4 s each on 4 vCPUs (AMD EPYC), summing to 24 s.", "Its runs, timed or not, include those on the perfect crystal, and the semilocal search for the defect's structures."]}}